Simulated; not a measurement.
{"formula": "ZrNb5C6", "space_group": "C2/m", "property": "relaxed structure and formation energy", "method": {"name": "r²SCAN", "program": "dft", "known_error": "On alloys and other crystals with few anions or none in our tests, it missed measured formation enthalpies by 0.05 eV per atom and volumes by 1.5% on average. Its competing phases and elements may have used any of our builds. Put on one zero, their energies agreed within 0.13 meV per atom in nine of ten, but about one magnetic run in fifty ended in another state."}, "notes": ["A learned potential took the relaxation's first steps, and DFT finished it. No distortion of lower symmetry was looked for, except any that an order of spins or orbitals brings, so the crystal may be unstable against one.", "The hull is built from a list of measured and predicted phases of these elements, in the same method. Most of those were relaxed by a learned potential and then loosely by DFT, which in a few left the potential's cell as it was.", "In our tests the cohesive energies of 22 transition metals missed by 0.4 eV per atom on average, and a compound carries its elements' errors in proportion.", "The states at the Fermi level are averaged over about 0.1 eV.", "A label such as Nb1 counts that element's sites, in the structure's order.", "The formation energy is relative to ω-Zr (lower in r²SCAN than its usual form), bcc Nb and graphite.", "Our list of phases has no other structure of this formula, so none was compared."], "values": {"formation_energy_eV_per_atom": -0.703, "energy_above_hull_meV_per_atom": 9, "cohesive_energy_eV_per_atom": 7.66, "band_gap_eV": 0.0, "states_at_fermi_level_per_eV_per_atom": 0.34, "unenhanced_sommerfeld_coefficient_mJ_per_K2_per_mol_of_atoms": 0.8, "density_g_per_cm3": 7.55, "volume_Å3_per_atom": 11.51, "magnetic_order": "none", "dimensions_of_bonding": 3, "is_polar": false, "nearest_neighbours_Å": {"Nb–C": 2.23, "Zr–C": 2.28}, "neighbours": {"Zr": "6 C (2 at 2.28 and 4 at 2.29 Å) and 12 Nb at 3.19 Å [ZrC₆ octahedron]", "Nb1": "6 C (2 at 2.23 and 4 at 2.25 Å), 10 Nb (8 at 3.19 and 2 at 3.20 Å) and 2 Zr at 3.19 Å [NbC₆ octahedron]", "Nb2": "6 C (2 at 2.25 and 4 at 2.26 Å), 9 Nb (7 at 3.19 and 2 at 3.20 Å) and 3 Zr at 3.19 Å [NbC₆ octahedron]", "Nb3": "6 C (2 at 2.23, 2 at 2.25 and 2 at 2.26 Å), 10 Nb (5 at 3.19 and 5 at 3.20 Å) and 2 Zr at 3.19 Å [NbC₆ octahedron]", "C1": "5 Nb (1 at 2.23, 2 at 2.25 and 2 at 2.26 Å) and 1 Zr at 2.28 Å", "C2": "5 Nb (1 at 2.23, 2 at 2.25 and 2 at 2.26 Å) and 1 Zr at 2.29 Å"}, "lowest_mixture_of_other_formulas": [{"formula": "Zr3Nb6C8", "space_group": "P-31m", "share_of_atoms": 0.472, "formation_energy_eV_per_atom": -0.828, "structure_is_from": "our own calculations"}, {"formula": "Nb6C5", "space_group": "P3_112", "share_of_atoms": 0.458, "formation_energy_eV_per_atom": -0.702, "structure_is_by_analogy": true}, {"formula": "C", "share_of_atoms": 0.069}], "energy_above_that_mixture_meV_per_atom": 9}, "structure": {"cell": {"a": 5.531, "b": 9.58, "c": 5.532, "beta": 109.46}, "sites": [["Zr", "2a", 0, 0, 0], ["Nb", "2d", 0, 0.5, 0.5], ["Nb", "4g", 0, 0.3333, 0], ["Nb", "4h", 0, 0.1663, 0.5], ["C", "4i", 0.2542, 0, 0.7489], ["C", "8j", 0.2464, 0.3312, 0.7453]], "relaxed_in": "r²SCAN", "before_relaxation": {"source": "a calculated one from the Alexandria database", "space_group": "C2/m", "cell": {"a": 5.558, "b": 9.637, "c": 5.56, "beta": 109.63}, "sites": [["Zr", "2a", 0, 0, 0], ["Nb", "2d", 0, 0.5, 0.5], ["Nb", "4g", 0, 0.3332, 0], ["Nb", "4h", 0, 0.1662, 0.5], ["C", "4i", 0.254, 0, 0.7491], ["C", "8j", 0.2464, 0.3312, 0.7453]]}}, "notes_on_the_results": {"notes": ["Through its 6 C, Zr shares edges with 12 Nb, and corners with 6 Nb. Through their 6 C, Nb1 and Nb3 each share edges with 2 Zr and 10 Nb, and corners with 2 Zr and 4 Nb (Nb–C–Nb 178 to 179°). Through its 6 C, Nb2 shares edges with 3 Zr and 9 Nb, and corners with 6 Nb (Nb–C–Nb 178 to 179°).", "No lower state came from starting with parallel spins."]}, "run_times": {"relaxation_and_ground_state": ["The learned potential PET-MAD, first guess at the structure, which DFT may not use (12 atoms): 14 s on 4 vCPUs (Intel Xeon).", "r²SCAN single point, 4 runs (12 atoms): from 9 s (252 k-points, light settings) to 27 s (9×9×9 k-mesh) on 4 vCPUs, summing to 59 s.", "r²SCAN single point (12 atoms, 252 k-points, spin-polarised, light settings): 8 s on 16 vCPUs (AMD EPYC).", "r²SCAN relaxation (12 atoms, 256 k-points, 5 steps): 12 s on 16 vCPUs (AMD EPYC).", "r²SCAN relaxation (12 atoms, 9×9×9 k-mesh, 4 steps): 4 s on one H100 GPU.", "r²SCAN single point with band energies (12 atoms, 288 k-points, bands at 476 k-points): 12 s on 16 vCPUs (AMD EPYC).", "Together these used 13 vCPU-minutes and 4 s of an H100."]}}